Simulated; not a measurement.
{"formula": "Mg3Bi2", "space_group": "P-3m1", "property": "point defect", "of": {"defect": "Sn on Bi's site"}, "method": {"name": "DD-RSH-CAM supercell at one k-point, with the atoms held where r²SCAN+rVV10 left them after a search in PBEsol, and corrected for its size", "program": "VASP 6.6.1, with our DFT code for the band gap and the permittivities, and pydefect 0.10.1 for the correction", "known_error": "Four deep acceptors' levels were 0.4 to 1.2 eV deeper than measured."}, "notes": ["Those differ slightly, which adds to the error of any difference between the runs, and can by itself fail a check.", "Charges from +1 to −1 were calculated, in a supercell of 50 atoms whose images lie 10.9 Å apart. There, at one mean-value k-point, away from Γ, VASP relaxed eight defect structures with PBEsol, and then, with r²SCAN+rVV10, the best at each charge that the defect held. A relaxation stops, often at its first step in the second functional, once it is predicted to gain under 4 meV more in the first or 8 meV in the second, and that gain is counted. One that runs out of steps may have up to 50 meV left. The size correction (after Kumagai and Oba) uses a static permittivity of 27 to 31 by axis, from our DFT code's perturbation theory with r²SCAN. That functional gives this crystal a direct gap of only 0.47 eV, so the permittivity is a rough one, from a coarse k-mesh that avoids the points of high symmetry.", "VASP then ran DD-RSH-CAM on two of the defect's structures and on the perfect cell, with the atoms held. Those are the states that were stable in r²SCAN or might become so, and the hybrid hasn't tested any other charge. The valence-band top is the perfect cell's highest level, moved by r²SCAN's step from its k-point to the true top, and the gap of 0.2 eV is DD-RSH-CAM's by our DFT code. Spin–orbit coupling is left out, and may narrow that gap by up to about 1 eV. DD-RSH-CAM's share of exact exchange falls from 100% at short range to 7% at long range, which is the inverse of the crystal's electronic permittivity, and is half way between at 0.4 Å.", "Only the nearest neighbours are listed, so longer bonds may be left out.", "The remaining notes are on the crystal's structure and ground state.", "Without spin–orbit coupling, the gap in r²SCAN+rVV10 of a compound of Pb, Bi or Po can be far wider than the real one, as it is in PbTe and Bi₂Te₃.", "With spin–orbit coupling a gap in r²SCAN+rVV10 is usually too narrow, so it needn't be nearer the real one than the gap without."], "caution": "Some of these results are doubtful; see the notes after them.", "structure": {"cell": {"a": 4.647, "c": 7.373}, "sites": [["Mg", "1a", 0, 0, 0], ["Mg", "2d", "1/3", "2/3", 0.3711], ["Bi", "2d", "1/3", "2/3", 0.7773]], "relaxed_in": "r²SCAN+rVV10", "starting_structure": "a calculated one from the Materials Project"}, "values": {"host_band_gap_eV": 0.18, "stable_charges": [0, -1], "transition_levels": [{"charges": "0/-1", "above_valence_band_eV": null, "below_conduction_band_eV": null}]}, "ground_state": {"method": "r²SCAN+rVV10", "program": "our DFT code", "energy_above_hull_meV_per_atom": 0, "magnetic_order": "none"}, "notes_on_the_results": {"notes": ["A carrier that is widely spread in r²SCAN isn't shown to be localised in the hybrid. In so small a cell its exchange with itself and the size correction then make its level too deep, so that isn't settled. In our tests such acceptors came out 0.15 to 0.35 eV deeper than measured.", "As the Fermi level rises through the gap, the defect's charge goes from 0 to −1. (0/−1) isn't settled, and came out 0.02 eV above the valence-band top and 0.16 eV below the conduction-band bottom. No positive state was found to be stable in the gap.", "Counting from the valence-band top, the study from r²SCAN+rVV10's energies, in HSE06's gap of 0.2 eV, has (0/−1) not settled.", "At a charge of −1, it has 7 Mg at 2.80 to 2.96 Å, where Bi had 7 Mg at 2.90 to 3.15 Å. At a charge of 0, with one unpaired electron, it has 7 Mg at 2.82 to 2.99 Å, where Bi had 7 Mg at 2.90 to 3.15 Å.", "Not every starting structure settled in the search for a distortion that traps a hole at a charge of −1, so a lower state at a charge of 0 may have been missed.", "The remaining notes are on the crystal's structure and ground state.", "Spin–orbit coupling takes the ground state's density of states at the Fermi level from 0.00 to 0.03 per eV per atom."]}, "run_times": {"this_property": ["Our DFT code, r²SCAN DFPT permittivity and Born charges with their ground state (5 atoms, 320 k-points, further k-points of its own for the field's response): 42 s on 16 vCPUs (AMD EPYC).", "Our DFT code, RPA@r²SCAN dielectric matrix at one q-point with its ground state (5 atoms, 9 k-points, 1,238 empty bands, 150 eV screening cutoff): 15 s on 16 vCPUs (Intel Xeon).", "Our DFT code, DD-RSH-CAM single point (5 atoms, 144 k-points): 26 s on 16 vCPUs (Intel Xeon).", "Our DFT code, DD-RSH-CAM's screened stand-in single point with band energies, 2 runs (5 atoms, 144 k-points): 35 s (bands at 2 k-points) and 94 s (bands at 4 k-points) on 16 vCPUs (Intel Xeon).", "Our DFT code, r²SCAN single point, 2 runs (5 atoms): 4 s (75 k-points) and 11 s (320 k-points) on 4 vCPUs (Intel Xeon).", "Our DFT code, r²SCAN single point with band energies, 4 runs (5 atoms, 240 k-points): from 4 s (bands at 4 k-points) to 10 s (bands at 118 k-points) on 4 vCPUs, summing to 24 s.", "Our DFT code, HSE06 single point with band energies, 4 runs (5 atoms, 144 k-points): from 16 s (bands at 2 k-points) to 49 s (bands at 4 k-points) on 16 vCPUs, summing to 2.3 min.", "Our DFT code, r²SCAN single point with band energies (5 atoms, 196 k-points, bands at 4 k-points): 6 s on 4 vCPUs (Intel Xeon).", "Our DFT code, r²SCAN DFPT permittivity and Born charges with their ground state (5 atoms, 75 k-points): 2.3 min on 4 vCPUs (Intel Xeon).", "Our DFT code, r²SCAN DFPT Γ-point phonons with their ground state (5 atoms, 75 k-points): 4.1 min on 4 vCPUs (Intel Xeon).", "pydefect, finite-size charge corrections, 8 runs: 2 to 3 s each on 4 vCPUs (AMD EPYC), summing to 20 s.", "Its runs, timed or not, include those on the perfect crystal, and the semilocal search for the defect's structures."]}}